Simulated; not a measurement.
{"material": "amorphous B₀.₅Ti₀.₅O₁.₀₇N₀.₄₆ on SiGe₃", "family": "amorphous insulators on silicon, germanium and other cubic channels", "design": {"channel": "SiGe3", "host": "B", "guest": "Ti", "share": 0.5, "nitrogen": 0.3}, "what": "band alignment of amorphous B₀.₅Ti₀.₅O₁.₀₇N₀.₄₆ and SiGe₃(001), as the mean of 10 stacks", "method": "A stack is periodic, with two abrupt interfaces on SiGe₃(001), and has no native oxide, interlayer, hydrogen or fixed charge. The insulator has just enough extra anions to take the electrons of the faces' cut bonds. The channel is an unstrained, ordered cell of eight atoms, and not a random alloy. The insulator was melted and quenched between the faces by the learned potential PET-MAD, with every mass set to 25 u, under restraints that keep the channel whole, its back bonds free of anions, the anions apart and the film unpolarised. Then r²SCAN relaxed it for up to about eight steps at one k-point, with the channel's inner planes held, and lined up the two sides by the potentials at their atoms. The insulator's edges are medians over 6 cells of the glass alone, which PET-MAD quenched and r²SCAN relaxed. They are from PBE0 with 1/ε∞ of exact exchange, in one snapshot of PET-MAD's zero-point and 300 K vibrations. The channel's edges are HSE06's at r²SCAN's lattice, with the valence edge raised as spin–orbit coupling raises r²SCAN's. The code is our DFT code, but for the channel's lattice and spin–orbit shift and the glass's ε∞, which are VASP's. The optical permittivity is from r²SCAN in VASP.", "check_against_measurements": {"summary": "This method failed its check, against internal photoemission from one group on 12 channels and photoemission from seven groups on silicon. Between channels, a change in the insulator's conduction edge over the channel's valence edge was 0.68 eV off (root mean square), where 0.5 was allowed and predicting no change gives 0.70. A change of insulator was 0.69 eV off for electrons, against 0.64, and 0.87 for holes, against 0.92. Without silica, both were about twice as far off as predicting no change. Against internal photoemission, the conduction edges of insulators other than silica lay 0.5 eV too low on silicon, on average, and 0.5 eV too high on germanium. Barriers for holes were 0.7 eV too high on average, and Al₂O₃'s and HfO₂'s on silicon 0.9 to 2.3 eV too high. Nine of the alloy channels weren't compared, SiGe among them. The channel's gap, which the barrier for electrons subtracts, is unchecked, as are the density, the permittivity and the bonds.", "properties": {}}, "caveats": ["The potential feels no long-range field, and it sets where the ions near the interface end up, and so the interface's dipole. Melting eight pairs again in r²SCAN moved their mean barriers by up to 0.7 eV, and the standard errors leave that out.", "A stack has a gap if r²SCAN gives it over 0.3 eV at its one k-point. The others are averaged in, and the mean is unsound if they are the majority.", "By our own rule, a cell is partly crystallised if its cations' strongest Bragg peak is over half a perfect crystal's. Glassy ones have 0.15 to 0.4 of it, and some lie between.", "The hybrid's gaps of these glasses can miss those of real films by about 2 eV either way. Silica's is 9.9 eV against a measured 8.9 (Afanas'ev and Stesmans, 2000)."], "percent_of_stacks_with_a_gap": 60.0, "channel_gap_ev": 0.817, "values": {"electron_barrier_ev": 1.138, "hole_barrier_ev": 2.112, "insulator_gap_ev": 4.067, "density_g_cm3": 2.758, "optical_permittivity": 4.264}, "standard_errors_of_sampling": {"electron_barrier_ev": 0.195, "hole_barrier_ev": 0.188, "insulator_gap_ev": 0.099, "density_g_cm3": 0.021, "optical_permittivity": 0.088}, "standard_deviation_between_stacks_ev": 0.575, "with_the_glass_edges_from": {"r2scan": {"electron_barrier_ev": 0.322, "hole_barrier_ev": 1.399}, "hse06": {"electron_barrier_ev": 0.805, "hole_barrier_ev": 1.932}, "dielectric_dependent_pbe0_at_rest": {"electron_barrier_ev": 1.108, "hole_barrier_ev": 2.245}}, "partly_crystallised_but_counted_with_the_rest": {"stacks": "0 of 10", "cells_of_the_glass": "0 of 6"}, "definitions": "The barrier for holes is the channel's valence edge less the insulator's, and that for electrons is the insulator's conduction edge less the channel's. By our own rule, the glass's valence edge passes over one filled level for every 20 anions, which in oxides usually puts it 0.2 to 0.7 eV under the highest, and with nitrogen can put it further. Its conduction edge passes over up to as many empty levels that are spread over fewer than ten atoms.", "run_times": ["r²SCAN and HSE06 on the channel's crystal in our DFT code (8 atoms): 227 s on 16 vCPUs (AMD EPYC).", "melt, quench and vibrations of the glass with PET-MAD, 6 runs (121 atoms): 1,497 to 3,290 s each on 4 vCPUs (AMD EPYC, Intel Xeon).", "r²SCAN relaxation of the glass in our DFT code, 6 runs (121 atoms): 333 to 640 s each on 16 vCPUs (AMD EPYC, Intel Xeon).", "levels of the glass in our DFT code, once with HSE06 and twice with dielectric-dependent PBE0, 6 runs (121 atoms): 340 to 1,457 s each on 16 vCPUs (AMD EPYC, Intel Xeon).", "melt and quench of the insulator on the channel with PET-MAD, 10 runs (248 atoms): 728 to 1,962 s each on 16 vCPUs (AMD EPYC, Intel Xeon).", "r²SCAN relaxation of the stack in our DFT code, 10 runs (248 atoms): 238 to 634 s each on 16 vCPUs (AMD EPYC, Intel Xeon)."]}